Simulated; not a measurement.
{"formula": "Zn2CrV3O8", "space_group": "R-3", "property": "infrared spectrum", "method": {"name": "r²SCAN+U (U = 1 eV on Cr and 1 eV on V), from the harmonic vibrations at Γ and the Born charges, with those charges from Berry phases, and with the electronic permittivity in HSE06", "program": "dft", "known_error": "In our tests of r²SCAN on 200 measured infrared and Raman lines of 41 crystals, half of the frequencies were within 1.6% and nine in ten within 7%, soft ones worst, but no intensity was compared with a measurement; none of those tests was on a magnet."}, "notes": ["In our tests HSE06's electronic permittivity was 5% below the measured one in MnO, and 7 to 25% below PBEsol+U's in four oxides.", "By symmetry, the optical modes are 5Ag + 5Eg, seen in Raman spectra alone; and 8Au + 8Eu, seen in infrared spectra alone.", "Only a few kinds of bond are examined in naming a mode's motion, so it may also stretch others.", "The lines are at their harmonic, transverse frequencies. Stability away from Γ wasn't calculated. Intensities are areas, averaged over directions and for a mole of the formula as it's written. A relative one has the largest as 100, and is null where symmetry forbids the line. Brackets give the direction of the field that is absorbed. Only the main shares of the kinetic energy are given.", "The remaining notes are on the crystal's structure and ground state.", "In our tests on oxides, the gap in r²SCAN with a U missed measured ones by 0.5 eV on average, and was about as often too wide as too narrow.", "r²SCAN+U can choose the wrong magnetic order, or give one to a crystal that really has none.", "With a U, an order of the d orbitals can distort a crystal far more than it really does."], "caution": "Some of these results are doubtful; see the notes after them.", "values": {"infrared_active_lines": 16, "strongest_line_cm-1": 476, "its_intensity_km_per_mol": 2465, "total_intensity_km_per_mol": 9976, "highest_polar_longitudinal_frequency_cm-1": 712, "lines": [{"frequency_cm-1": 166, "symmetry": "Au (∥ c)", "relative_intensity": 3, "raman_active": false, "kinetic_energy": "Zn 50%, Cr 24%, O 16%"}, {"frequency_cm-1": 170, "symmetry": "Eu (⊥ c)", "relative_intensity": 9, "raman_active": false, "kinetic_energy": "Zn 48%, V 33%, O 16%"}, {"frequency_cm-1": 181, "symmetry": "Ag", "relative_intensity": null, "raman_active": true, "kinetic_energy": "Zn 96%"}, {"frequency_cm-1": 182, "symmetry": "Eg", "relative_intensity": null, "raman_active": true, "kinetic_energy": "Zn 95%"}, {"frequency_cm-1": 189, "symmetry": "Eu (⊥ c)", "relative_intensity": 0, "raman_active": false, "kinetic_energy": "V 61%, Cr 20%, O 17%"}, {"frequency_cm-1": 191, "symmetry": "Au (∥ c)", "relative_intensity": 0, "raman_active": false, "kinetic_energy": "V 82%, O 18%"}, {"frequency_cm-1": 268, "symmetry": "Eu (⊥ c)", "relative_intensity": 8, "raman_active": false, "kinetic_energy": "V 71%, Cr 23%"}, {"frequency_cm-1": 335, "symmetry": "Au (∥ c)", "relative_intensity": 3, "raman_active": false, "kinetic_energy": "V 49%, Zn 21%, O 17%"}, {"frequency_cm-1": 343, "symmetry": "Eu (⊥ c)", "relative_intensity": 20, "raman_active": false, "kinetic_energy": "V 43%, Cr 23%, Zn 20%"}, {"frequency_cm-1": 375, "symmetry": "Ag", "relative_intensity": null, "raman_active": true, "kinetic_energy": "O 100%", "motion": "stretches V–O"}, {"frequency_cm-1": 378, "symmetry": "Eg", "relative_intensity": null, "raman_active": true, "kinetic_energy": "O 100%", "motion": "stretches V–O"}, {"frequency_cm-1": 408, "symmetry": "Au (∥ c)", "relative_intensity": 2, "raman_active": false, "kinetic_energy": "V 40%, O 33%, Cr 27%"}, {"frequency_cm-1": 422, "symmetry": "Au (∥ c)", "relative_intensity": 0, "raman_active": false, "kinetic_energy": "O 55%, V 42%", "motion": "stretches V–O"}, {"frequency_cm-1": 424, "symmetry": "Eu (⊥ c)", "relative_intensity": 68, "raman_active": false, "kinetic_energy": "O 75%, V 24%", "motion": "stretches V–O"}, {"frequency_cm-1": 431, "symmetry": "Eg", "relative_intensity": null, "raman_active": true, "kinetic_energy": "O 100%"}, {"frequency_cm-1": 448, "symmetry": "Eu (⊥ c)", "relative_intensity": 93, "raman_active": false, "kinetic_energy": "O 74%, V 17%", "motion": "stretches V–O"}, {"frequency_cm-1": 476, "symmetry": "Au (∥ c)", "relative_intensity": 100, "raman_active": false, "kinetic_energy": "O 65%, V 20%, Cr 15%", "motion": "stretches V–O"}, {"frequency_cm-1": 478, "symmetry": "Eu (⊥ c)", "relative_intensity": 23, "raman_active": false, "kinetic_energy": "O 93%", "motion": "stretches V–O"}, {"frequency_cm-1": 490, "symmetry": "Ag", "relative_intensity": null, "raman_active": true, "kinetic_energy": "O 97%", "motion": "stretches V–O and Zn–O"}, {"frequency_cm-1": 491, "symmetry": "Eg", "relative_intensity": null, "raman_active": true, "kinetic_energy": "O 97%"}, {"frequency_cm-1": 588, "symmetry": "Eg", "relative_intensity": null, "raman_active": true, "kinetic_energy": "O 99%", "motion": "stretches V–O and Zn–O"}, {"frequency_cm-1": 591, "symmetry": "Ag", "relative_intensity": null, "raman_active": true, "kinetic_energy": "O 99%"}, {"frequency_cm-1": 599, "symmetry": "Au (∥ c)", "relative_intensity": 21, "raman_active": false, "kinetic_energy": "O 78%, V 19%", "motion": "stretches V–O and Zn–O"}, {"frequency_cm-1": 603, "symmetry": "Eu (⊥ c)", "relative_intensity": 52, "raman_active": false, "kinetic_energy": "O 78%", "motion": "stretches V–O and Zn–O"}, {"frequency_cm-1": 648, "symmetry": "Au (∥ c)", "relative_intensity": 0, "raman_active": false, "kinetic_energy": "O 91%", "motion": "stretches V–O and Zn–O"}, {"frequency_cm-1": 682, "symmetry": "Ag", "relative_intensity": null, "raman_active": true, "kinetic_energy": "O 100%", "motion": "stretches Zn–O and V–O"}]}, "structure": {"cell": {"a": 5.936, "c": 14.521}, "sites": [["Zn", "6c", 0, 0, 0.3749], ["Cr", "3a", 0, 0, 0], ["V", "9d", 0.5, 0, 0.5], ["O", "6c", 0, 0, 0.2388], ["O", "18f", 0.0279, 0.5061, 0.7517]], "relaxed_in": "r²SCAN+U (U = 1 eV on Cr and 1 eV on V)", "starting_structure": "a guess, made by putting other elements into another crystal's structure, and relaxing or resizing it with learned potentials"}, "ground_state": {"method": "r²SCAN+U", "program": "dft", "energy_above_hull_meV_per_atom": 2, "magnetic_order": "ferrimagnetic"}, "notes_on_the_results": {"notes": ["The second strongest line, at 448 cm⁻¹, is 93% as strong as the strongest, so a small error could make them change places.", "The Born charges, as means over directions and each element's atoms, are 2.31 for Zn, 3.05 for Cr, 3.21 for V and −2.16 for O. A line's dipole needn't follow from the mean Born charges, since their principal values run from 2.47 to 4.20 for Cr and from 2.03 to 4.88 for V.", "The remaining notes are on the crystal's structure and ground state.", "The crystal's structure is within 0.1 Å of space group R-3m.", "The crystal's relaxation began in space group R-3m with 14 atoms in the primitive cell, and didn't keep that symmetry."]}, "run_times": {"this_property": ["r²SCAN+U finite-difference Γ-point phonons with their ground state (14 atoms, 162 k-points, spin-polarised): 4.7 min on 16 vCPUs (AMD EPYC).", "r²SCAN+U single point with Berry-phase polarisation, 15 runs (14 atoms, 7×7×7 k-mesh, spin-polarised): 9 s to 1.9 min each on 16 vCPUs, summing to 12 min.", "HSE06 single point (14 atoms, 4×4×4 k-mesh, spin-polarised): 2.5 min on 16 vCPUs (Intel Xeon).", "HSE06 DFPT permittivity and Born charges with their ground state (14 atoms, 4×4×4 k-mesh, further k-points of its own for the field's response, spin-polarised): 3.5 min on 32 vCPUs (AMD EPYC).", "Together these used 7.0 vCPU-hours."]}}